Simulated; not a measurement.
{"material": "amorphous SiO₂/largely crystalline HfO₂ with an oxide layer of 50% Dy and 50% La, at 3.6×10¹⁴ cations/cm²", "family": "thinner and thicker dipole layers between amorphous silica and largely crystalline hafnia", "design": {"dopant": "La", "codopant": "Dy", "share": 50, "cations": 4}, "added_cations_1e14_per_cm2": {"Dy": 1.81, "La": 1.81}, "method": "Learned potentials made this structure. NEP89 quenched the two films, and PET-MAD relaxed them, and then, with every mass set to 25 u, melted the middle of the stack at 5000 K, held it at 3200 K for 4.5 ps, cooled it to 1400 K in 9 ps and then to 100 K, and relaxed it. r²SCAN in our DFT code at 500 eV (PAW, Γ point, dipole correction) then relaxed it for up to 12 steps, towards 0.12 eV/Å. Atoms tagged 0 stayed where the potentials put them, and those tagged 2 moved as one body. The undoped stacks' and crystalline oxides' values were calculated beforehand in our DFT code, with the same PAW files. A threshold shift is the vacuum step of a blank, which is the same stack with a layer of HfO₂, less this stack's. The learned potential is poor for open 4f shells, so it melted Y in place of Dy, and only the DFT relaxation tells the two apart. There Dy is trivalent, with its 4f electrons held in the core, so their levels are left out of the gap. The blank's layer has as many cations as this one. What HSE06 adds to the blank is taken from a blank with eight. No cell was tested for whether bonds still join the silica to the hafnia.", "check_against_measurements": "At this dose the method failed its check. With La, Al and Y, mean shifts from the blank were 0.165 V off, where predicting no shift gives 0.166, though the three came out in the measured order. From the stack with no layer, which wasn't the check's zero, they were 0.05 V off. The measured values were interpolated or scaled from other doses, and the other elements and quantities are unchecked at this one. Measured with Dy alone, in other stacks: about −0.25 V from a 1 nm cap, of which an unknown share reached the interface (Van Elshocht et al., Journal of Vacuum Science and Technology B 27, 209, 2009). Measured with La alone, in other stacks: −55 mV for each 10¹⁴/cm² (Suarez-Segovia et al., IEEE Electron Device Letters), and −0.35 V from a cap of unknown dose (Sato et al., VLSI Symposium 2008).", "limits": "There is no silicon channel, gate metal or fixed charge, and the layer was put at the interface by hand. The potentials have no explicit long-range electrostatics. PET-MAD's energies favour large dipoles more than r²SCAN's do, so it probably exaggerates differences between layers. The slab's free faces can set its gap. The melt's height is fixed by an assumed volume for each oxide, which the added thickness mostly repeats.", "note": "This is one small glass. Its step scatters from glass to glass by 0.6 to 1.2 V, depending on the layer, so only the mean of many is a prediction. A state's shares are as our DFT code divides it among the atoms, and another division would give other shares.", "caution": "Some of these results are doubtful; see the notes after them.", "zero_of_the_shifts": "The blank only adds HfO₂ to HfO₂, which should shift nothing, yet its vacuum step lies 0.21 ± 0.05 V from that of the stack with no layer, for an unknown cause. So the zero of these shifts is unsure by about that much, and those from the blank were mostly more negative than the measured ones.", "threshold_shift_of_all_cells_V": {"mean": -0.312, "standard_error": 0.072, "cells": 128, "mean_from_the_stack_with_no_layer": -0.099}, "r2SCAN": {"vacuum_step_hafnia_less_silica_eV": -1.153, "slab_gap_eV": 4.475, "highest_filled_state_shares": {"Si": 0.0, "O": 0.95, "Hf": 0.05, "La": 0.0, "Dy": 0.0}, "lowest_empty_state_shares": {"Si": 0.0, "O": 0.39, "Hf": 0.6, "La": 0.0, "Dy": 0.0}, "threshold_shift_V": -0.782, "largest_force_left_eV_per_angstrom": 0.115, "dopants": {"Dy": {"effective_coordination_number": 4.84, "oxygen_bond_angstrom": 2.276, "share_of_its_oxygens_on_Si": 1.0, "share_of_its_oxygens_on_Hf": 0.2}, "La": {"effective_coordination_number": 4.91, "oxygen_bond_angstrom": 2.376, "share_of_its_oxygens_on_Si": 0.36, "share_of_its_oxygens_on_Hf": 0.82}}, "Si_O_Si_bridges": 40, "oxygens_on_one_Si": 16, "O_O_bonds": 0}, "structure_from_the_learned_potentials": {"cell_angstrom": [10.5, 10.5, 28.0], "elements": "Si O O O O Si Si O O O Si O Si O O Si Si O Si Si O O O O O O O Si O O Si O O O O O O O Si O Si Si O O Si O Si O O O O Si O O O O Si O O O Si O O Si O O Si O O Si Si Si O Hf Hf O O O O O O O O Hf O Hf O O O O O Hf O Hf O Hf O O O O O Hf Hf O O Hf Hf O O O O O Hf Hf O O O O Hf Hf O O O O Hf Hf O O O O Hf Hf O O Hf Hf O Hf Hf O O O Hf O O O O La O O La O Dy Dy", "tags": "0000010110110111001010101011001011000011011001010110110111100001101001002212221211111122212121211221211122121112221111221221121112222221122122111111111111", "positions_angstrom": [[2.89, 8.423, 5.793], [7.888, 6.806, 6.141], [8.286, 2.009, 7.119], [9.665, 8.575, 5.645], [4.387, 8.602, 5.217], [7.355, 10.182, 15.439], [6.776, 9.222, 8.674], [4.156, 3.528, 9.745], [0.708, 4.528, 12.675], [8.072, 8.752, 7.81], [0.842, 10.217, 12.326], [9.199, 4.074, 10.579], [1.938, 3.24, 6.86], [7.317, 5.932, 10.478], [10.215, 2.836, 17.105], [8.852, 5.519, 9.98], [1.843, 8.073, 8.334], [3.144, 2.26, 6.38], [7.015, 7.748, 14.098], [1.388, 6.0, 6.335], [6.084, 2.209, 10.555], [4.971, 0.527, 5.628], [0.117, 8.775, 12.022], [1.742, 9.541, 5.435], [9.458, 3.553, 14.078], [8.966, 5.626, 8.329], [4.731, 7.23, 11.328], [0.312, 4.452, 14.282], [0.643, 9.047, 7.793], [0.4, 2.81, 6.556], [1.106, 1.014, 9.71], [2.182, 4.626, 6.097], [1.706, 6.843, 12.225], [7.259, 3.594, 16.853], [7.006, 9.18, 5.382], [5.868, 2.868, 6.072], [1.496, 6.551, 7.866], [10.315, 5.756, 6.037], [0.67, 7.522, 11.172], [6.349, 8.199, 9.823], [8.16, 8.385, 6.216], [6.765, 0.821, 11.014], [5.881, 0.268, 15.114], [10.125, 0.452, 6.165], [8.85, 5.644, 6.706], [2.382, 0.109, 9.415], [0.329, 9.528, 6.255], [1.809, 8.027, 9.974], [4.987, 1.571, 8.131], [1.66, 2.389, 10.561], [9.973, 6.652, 10.543], [9.874, 1.693, 7.137], [0.215, 0.53, 11.002], [7.078, 0.039, 9.6], [2.157, 7.042, 5.357], [7.98, 1.232, 11.956], [6.31, 7.092, 11.066], [2.209, 4.967, 10.599], [0.338, 0.671, 13.516], [5.635, 9.435, 7.547], [4.702, 1.822, 6.539], [6.578, 3.609, 8.433], [3.113, 8.473, 7.41], [2.093, 5.273, 12.175], [2.454, 9.978, 12.324], [1.97, 3.516, 8.445], [2.564, 3.587, 9.894], [10.328, 1.296, 8.622], [8.047, 4.34, 6.242], [5.446, 2.735, 9.203], [7.188, 3.207, 6.964], [5.518, 9.542, 5.934], [3.454, 1.998, 20.955], [10.454, 0.528, 22.348], [3.644, 3.852, 14.799], [6.95, 1.997, 20.959], [5.199, 4.485, 22.725], [5.205, 6.926, 22.776], [5.208, 8.847, 19.013], [5.206, 9.734, 22.721], [8.42, 0.868, 15.708], [8.578, 3.277, 19.139], [8.835, 5.595, 18.111], [1.438, 6.765, 16.445], [3.011, 5.862, 15.591], [10.489, 4.187, 18.564], [10.451, 4.526, 20.768], [10.448, 7.249, 20.963], [10.459, 9.777, 20.764], [7.791, 6.701, 15.134], [1.707, 9.732, 22.719], [4.768, 6.759, 16.168], [3.451, 4.526, 20.769], [3.545, 2.682, 18.499], [10.452, 2.0, 20.962], [6.953, 4.609, 18.561], [9.022, 0.344, 18.544], [3.452, 7.247, 20.965], [8.7, 4.485, 22.723], [10.229, 8.016, 16.945], [6.956, 7.245, 20.956], [3.298, 9.418, 18.482], [8.336, 7.238, 17.133], [3.22, 1.668, 14.416], [1.706, 1.673, 22.771], [3.455, 0.527, 22.346], [4.882, 1.061, 13.66], [8.698, 6.93, 22.783], [5.285, 5.007, 15.358], [7.762, 9.19, 14.217], [7.286, 9.124, 16.746], [3.458, 9.772, 20.764], [6.952, 5.779, 22.352], [8.7, 3.115, 21.25], [5.302, 3.484, 19.093], [3.243, 8.002, 16.961], [5.496, 7.834, 14.698], [5.462, 2.888, 13.828], [6.951, 0.53, 22.35], [8.702, 8.365, 21.247], [6.314, 6.349, 17.603], [1.7, 4.482, 22.724], [8.706, 9.738, 22.716], [3.419, 3.202, 16.697], [8.366, 1.931, 17.462], [1.702, 8.363, 21.247], [1.65, 8.477, 19.195], [8.536, 8.349, 18.98], [3.713, 0.785, 18.216], [5.2, 1.678, 22.778], [5.201, 3.117, 21.25], [5.205, 8.363, 21.249], [1.696, 6.924, 22.777], [6.953, 9.775, 20.767], [10.447, 5.778, 22.353], [6.98, 9.866, 18.692], [1.667, 3.121, 19.138], [1.703, 3.115, 21.248], [3.449, 5.777, 22.355], [0.21, 5.858, 15.077], [8.7, 1.678, 22.777], [6.953, 4.523, 20.768], [10.459, 9.424, 18.506], [5.46, 0.093, 11.827], [1.164, 5.62, 17.91], [1.51, 3.596, 14.926], [7.056, 7.305, 12.544], [7.242, 4.191, 14.627], [6.605, 1.103, 18.014], [1.315, 10.342, 17.425], [1.141, 1.392, 15.627], [3.314, 4.733, 13.013], [3.752, 9.219, 10.851], [9.763, 2.508, 11.946]]}, "structure_after_r2SCAN": {"cell_angstrom": [10.5, 10.5, 28.0], "elements": "Si O O O O Si Si O O O Si O Si O O Si Si O Si Si O O O O O O O Si O O Si O O O O O O O Si O Si Si O O Si O Si O O O O Si O O O O Si O O O Si O O Si O O Si O O Si Si Si O Hf Hf O O O O O O O O Hf O Hf O O O O O Hf O Hf O Hf O O O O O Hf Hf O O Hf Hf O O O O O Hf Hf O O O O Hf Hf O O O O Hf Hf O O O O Hf Hf O O Hf Hf O Hf Hf O O O Hf O O O O La O O La O Dy Dy", "tags": "0000010110110111001010101011001011000011011001010110110111100001101001002212221211111122212121211221211122121112221111221221121112222221122122111111111111", "positions_angstrom": [[2.89, 8.423, 5.793], [7.888, 6.806, 6.141], [8.286, 2.009, 7.119], [9.665, 8.575, 5.645], [4.387, 8.602, 5.217], [6.703, 9.604, 15.294], [6.776, 9.222, 8.674], [4.186, 3.635, 9.686], [0.373, 4.37, 12.571], [8.072, 8.752, 7.81], [0.836, 10.137, 12.278], [9.036, 3.978, 10.493], [1.938, 3.24, 6.86], [7.202, 5.882, 10.22], [9.542, 2.297, 16.954], [8.769, 5.453, 9.936], [1.843, 8.073, 8.334], [3.144, 2.26, 6.38], [6.513, 7.163, 13.993], [1.388, 6.0, 6.335], [5.972, 2.163, 10.574], [4.971, 0.527, 5.628], [0.153, 8.699, 11.959], [1.742, 9.541, 5.435], [8.981, 3.36, 13.816], [8.966, 5.626, 8.329], [4.517, 7.045, 10.904], [-0.141, 4.178, 14.14], [0.643, 9.047, 7.793], [0.4, 2.81, 6.556], [1.139, 0.939, 9.66], [2.182, 4.626, 6.097], [1.547, 6.654, 12.254], [6.629, 2.98, 16.747], [7.006, 9.18, 5.382], [5.868, 2.868, 6.072], [1.496, 6.551, 7.866], [10.315, 5.756, 6.037], [0.619, 7.394, 11.148], [6.313, 8.232, 9.852], [8.16, 8.385, 6.216], [6.59, 0.73, 11.006], [5.237, -0.368, 14.859], [10.125, 0.452, 6.165], [8.85, 5.644, 6.706], [2.341, -0.065, 9.327], [0.329, 9.528, 6.255], [1.756, 7.929, 9.974], [4.987, 1.571, 8.131], [1.852, 2.221, 10.489], [9.869, 6.568, 10.561], [9.874, 1.693, 7.137], [0.248, 0.484, 10.962], [7.039, 0.056, 9.567], [2.157, 7.042, 5.357], [7.796, 1.098, 11.975], [6.118, 6.911, 10.862], [2.054, 4.84, 10.604], [0.188, 0.45, 13.479], [5.635, 9.435, 7.547], [4.702, 1.822, 6.539], [6.578, 3.609, 8.433], [3.113, 8.473, 7.41], [1.816, 5.061, 12.178], [2.508, 9.976, 12.28], [1.97, 3.516, 8.445], [2.596, 3.539, 9.879], [10.328, 1.296, 8.622], [8.047, 4.34, 6.242], [5.439, 2.747, 9.198], [7.188, 3.207, 6.964], [5.518, 9.542, 5.934], [2.791, 1.344, 20.819], [9.79, -0.126, 22.212], [3.106, 3.343, 14.754], [6.286, 1.343, 20.823], [4.535, 3.831, 22.588], [4.541, 6.272, 22.639], [4.544, 8.256, 18.887], [4.542, 9.08, 22.585], [7.713, 0.336, 15.571], [7.93, 2.655, 19.018], [8.215, 4.982, 17.989], [0.927, 6.283, 16.469], [2.484, 5.306, 15.624], [9.842, 3.615, 18.438], [9.787, 3.872, 20.631], [9.785, 6.595, 20.826], [9.795, 9.123, 20.627], [7.258, 6.096, 15.017], [1.043, 9.078, 22.582], [4.242, 6.206, 16.058], [2.788, 3.872, 20.633], [2.888, 2.133, 18.422], [9.788, 1.346, 20.825], [6.318, 4.001, 18.43], [8.362, -0.273, 18.43], [2.788, 6.593, 20.829], [8.036, 3.831, 22.587], [9.612, 7.422, 16.88], [6.292, 6.591, 20.82], [2.64, 8.874, 18.365], [7.739, 6.633, 17.019], [2.7, 1.239, 14.501], [1.042, 1.019, 22.635], [2.791, -0.127, 22.21], [4.171, 0.516, 13.491], [8.034, 6.276, 22.646], [4.775, 4.422, 15.316], [7.241, 8.613, 14.128], [6.635, 8.536, 16.602], [2.794, 9.118, 20.628], [6.289, 5.125, 22.216], [8.037, 2.461, 21.114], [4.667, 2.89, 18.966], [2.703, 7.502, 16.832], [4.97, 7.206, 14.526], [4.854, 2.324, 13.644], [6.287, -0.124, 22.214], [8.038, 7.711, 21.111], [5.718, 5.777, 17.518], [1.036, 3.828, 22.587], [8.042, 9.084, 22.579], [2.677, 2.726, 16.66], [7.714, 1.313, 17.36], [1.038, 7.709, 21.111], [1.016, 7.828, 19.044], [7.876, 7.728, 18.861], [3.039, 0.247, 18.043], [4.536, 1.024, 22.641], [4.537, 2.463, 21.114], [4.541, 7.709, 21.112], [1.032, 6.27, 22.641], [6.289, 9.121, 20.63], [9.784, 5.124, 22.217], [6.318, 9.245, 18.555], [0.977, 2.476, 19.015], [1.039, 2.461, 21.111], [2.785, 5.123, 22.218], [-0.233, 5.538, 14.983], [8.036, 1.024, 22.641], [6.289, 3.869, 20.632], [9.812, 8.819, 18.408], [5.277, -0.078, 11.663], [0.559, 5.028, 17.833], [0.961, 3.186, 14.743], [6.622, 6.809, 12.426], [6.677, 3.472, 14.483], [5.948, 0.487, 17.892], [0.678, 9.744, 17.36], [0.69, 1.012, 15.718], [2.959, 4.399, 13.03], [3.765, 9.104, 10.61], [9.53, 2.366, 11.829]]}, "notes_on_the_results": {"known_limit": "Where our DFT code holds a lanthanide's 4f shell in the core, it uses pslibrary's PAW files with an added f projector. That projector was set by agreement with VASP, so a repeat in VASP isn't wholly independent. "}, "run_times": ["melt and quench of 2 cells with the learned potential PET-MAD, 64 runs (154 atoms): 1,974 to 5,751 s each on 4 vCPUs (AMD EPYC, Intel Xeon).", "r²SCAN relaxation in our DFT code, 128 runs (154 atoms): 101 to 719 s each on 16 vCPUs (AMD EPYC, Intel Xeon).", "HSE06 single point in our DFT code, 4 runs (154 atoms): 476 to 935 s each on 16 vCPUs (AMD EPYC, Intel Xeon)."]}